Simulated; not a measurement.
{"formula": "Sr4SbAsO", "space_group": "I4mm", "property": "self-trapping of a carrier as a small polaron", "of": {"carrier": "hole"}, "method": {"name": "r²SCAN+rVV10 supercell at one k-point, searched from several distortions in PBEsol, with the carrier's self-interaction avoided by taking its energy from an orbital of the distorted, neutral cell and its forces from a run with a twentieth of it, and corrected for the cell's size", "program": "VASP 6.6.1, with our DFT code for the permittivities, and pydefect 0.10.1 for the correction", "known_error": "In 34 cases in oxides and halides, of which only three were free holes, it agreed with measurement on whether a carrier traps itself."}, "notes": ["A starting distortion around a single atom was calculated for As, Sb and O, and for no other element.", "Only a few of the crystal's bonds and sites were distorted, so a trap elsewhere isn't ruled out.", "The values leave out spin–orbit coupling.", "The remaining notes are on the crystal's structure and ground state.", "The gap in r²SCAN+rVV10 is typically 20 to 30% too narrow, by our tests.", "With spin–orbit coupling a gap in r²SCAN+rVV10 is usually too narrow, so it needn't be nearer the real one than the gap without."], "values": {"trapping_energy_eV": 0.0}, "structure": {"cell": {"a": 4.871, "c": 17.063}, "sites": [["Sr", "2a", 0, 0, 0], ["Sr", "2a", 0, 0, 0.3498], ["Sr", "4b", 0, 0.5, 0.1608], ["Sb", "2a", 0, 0, 0.8039], ["As", "2a", 0, 0, 0.5317], ["O", "2a", 0, 0, 0.1465]], "relaxed_in": "r²SCAN+rVV10", "starting_structure": "a calculated one, made by putting other elements into a structure from the Materials Project or the Crystallography Open Database and relaxing it with the learned potential PET-OMat"}, "ground_state": {"method": "r²SCAN+rVV10", "program": "our DFT code", "energy_above_hull_meV_per_atom": 0, "magnetic_order": "none"}, "notes_on_the_results": {"notes": ["The supercell has 56 atoms, and its images lie 9.7 Å apart. In that cell, at one mean-value k-point, away from Γ, VASP relaxed three starting distortions with PBEsol, in which none bound the hole, and then the likeliest of them with r²SCAN+rVV10. In r²SCAN+rVV10, at that k-point, the undistorted cell's highest filled orbital is 42% on As, 36% on Sb, 15% on Sr and 6% on O, counting only what lies within spheres about the atoms.", "No self-trapped hole was found. Held on a row of As atoms, 4.87 Å apart, that runs right through the supercell and its images, it costs 0.20 eV more than a free hole at the valence-band top, and is on the verge of spreading out. So the trapping energy is given as 0. A large polaron, wider than the cell, isn't ruled out."]}, "run_times": {"this_property": ["Our DFT code, r²SCAN single point, 2 runs (7 atoms): 9 s (75 k-points) and 14 s (243 k-points) on 4 vCPUs (AMD EPYC).", "Our DFT code, r²SCAN single point with band energies, 6 runs (7 atoms, 75 k-points): from 7 s (bands at 6 k-points) to 19 s (bands at 50 k-points) on 4 vCPUs (AMD EPYC), summing to 62 s.", "Our DFT code, r²SCAN DFPT Γ-point phonons, permittivity and Born charges with their ground state (7 atoms, 72 k-points, 576-point k-mesh for the density and further k-points of its own for the field's response): 1.9 min on 16 vCPUs (Intel Xeon).", "pydefect, finite-size charge corrections, 3 runs: 2 to 5 s each on 4 vCPUs, summing to 10 s."]}}